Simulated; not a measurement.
{"property": "binding of a point defect to a dislocation", "host": "SiC", "host_structure": "4H", "dislocation": "Frank partial of vacancy type", "burgers_vector": "1/4[0001], 2.52 Å long", "line": "⟨11-20⟩", "fault_plane": "(0001)", "core": "Si core", "form": "a bonding that a classical potential proposed, split or spread over 6 Å", "defect": "N in place of Si", "series": ["Substitutes for Si, and its vacancy, at the Frank partial of vacancy type (Si core) in 4H-SiC, by defect", "N in place of Si at the dislocations of 4H-SiC, by dislocation"], "definition": "The defect's energy in the perfect crystal less that at its best place found at the core, each over the same cell without it, so that a positive value means attraction. The defect is defined by the atoms added and removed, and may take any shape. The main value has the Fermi level at the middle of each method's own gap, and on each side the charge that HSE06 makes stable there, among those found. The cores' own bands keep their filling. The guest has left its site and is bonded to Si, as when it changes places with a neighbour, both at the core and in the perfect crystal. No start had the guest and that neighbour far apart, which may be lower still.", "cell": "A periodic cell of 720 atoms, 12.3 Å long along the line, has two straight dislocations of opposite sign, joined by a ribbon of Frank stacking fault. Each lies 16 Å from the nearest other, and the cell was strained to cancel its mean stress, except along the line. The two cores are chemically unlike. One dislocation takes the defect.", "method": "Plane-wave PAW DFT in our DFT code, at 0 K, with no vibrations or spin–orbit coupling. Every run has a cutoff of 330 eV (the middle of its fade, and below the program's default for many elements) and Gaussian smearing of 0.01 eV. r²SCAN relaxed the structures, at its own lattice. The values in HSE06 and a dielectric-dependent r²SCAN hybrid (15.1% exact exchange, which is 1/ε∞ in r²SCAN) are single points on those. Each supercell's energy follows our DFT code's search for lower electronic states, magnetic ones included. The reference is a perfect supercell of 768 atoms with the same length along the line. Forces are under 0.02 eV/Å, at the k-point (¼, ¼, ¼). Charged cells have Kumagai and Oba's correction, with r²SCAN's static permittivity (a mean of 10.0), and the two cells are aligned by the potential at the atoms farthest from the cores. A charge counts only where our own test finds its carriers bound to the defect, and not spread through the cell or along a core. A carrier that only a hybrid's own relaxation would trap is missed.", "search": "At the core the learned potential PET-MAD made 58 relaxations, from unlike sites and from random leaps. At each charge of the main search another learned potential relaxed 38 starts. DFT relaxed 45 structures: the lowest of those and some sites picked for their strain or bonding, and at other charges its own lowest and some with a bond opened, and some in which the guest had changed places with a neighbour, on selected bonds only. The perfect crystal was searched likewise, with 15 in DFT, some from such a change of places.", "known_errors": "This kind of calculation missed its small check against measurements. In Si, r²SCAN binds neutral O 44% and neutral B 90% more strongly than measured, and neutral Au 53% more weakly, though measurements average over sites. A weaker check of sites, mostly against images of nitride alloys, passed with 9 of 10: in eight cases in GaN, AlN and diamond (four from one experiment) r²SCAN puts the solute on the observed side of the core, as its size alone would, and in GaN it picks the dislocation that gathers more Al, but not the one that gathers more Mg. Binding energies in other hosts, and the charge levels, are unchecked. In 15 repeats, a cell with 1.8 times the atoms changed r²SCAN's binding by 0.025 eV (3%) on average, and by up to 0.08 eV (20%) for a charged dopant in GaAs. In 5, a longer line changed it by 0.016 eV (1%) on average. In 29 random cases, two searches from different seeds, one twice as wide and neither with exchanges of atoms, gave main values within 0.05 eV in 25. For a vacancy and an interstitial in SiC they differed by 0.6 and 0.7 eV (19 and 66%). In 6 cases the energy at some charge differed by over 0.1 eV, so the other charges and the levels are less sure. On 67 bindings in 14 semiconductors, r²SCAN in VASP differed by 0.024 eV (2%) on average, and at most by 0.18 eV (43%), for Cu in InP. That leaves out five in which VASP ended in another spin state, and those in which it gave no value. In 58 tests of r²SCAN, PBEsol and RPBE on small cells, these settings gave forces within 0.5% of those at 600 eV with the default cores.", "charge": {"at_the_core": 0, "in_the_perfect_crystal": 1}, "binding_energy_eV": {"r²SCAN": 2.27, "HSE06": 2.06, "dielectric-dependent r²SCAN hybrid": 2.35}, "agreement": "All find attraction. They span 0.29 eV, or 13% of their mean size.", "by_charge": {"+1": {"r²SCAN at the core": "3 Si at 1.75–1.78 Å, 0.0 μB", "r²SCAN in the perfect crystal": "3 Si at 1.78 Å, 0.0 μB", "binding_eV": {"r²SCAN": 2.07, "HSE06": 1.99}}, "0": {"r²SCAN at the core": "3 Si at 1.75–1.77 Å, 1.0 μB", "r²SCAN in the perfect crystal": "3 Si at 1.77 Å, 1.0 μB", "binding_eV": {"r²SCAN": 2.34, "HSE06": 2.26}}, "−1": {"r²SCAN at the core": "3 Si at 1.76–1.78 Å, 0.0 μB, but not stable while the clean core is neutral, so the core itself may hold these carriers", "r²SCAN in the perfect crystal": "3 Si at 1.76–1.77 Å, 0.0 μB"}, "−2": {"r²SCAN at the core": "3 Si at 1.75–1.81 Å, 1.0 μB, but not stable while the clean core is neutral, so the core itself may hold these carriers", "r²SCAN in the perfect crystal": "not calculated"}, "−3": {"r²SCAN at the core": "1 C + 3 Si at 1.69–1.87 Å, 0.0 μB, but not stable while the clean core is neutral, so the core itself may hold these carriers", "r²SCAN in the perfect crystal": "not calculated"}}, "charge_levels": {"about": "Transitions between the charges that count, in eV above the perfect crystal's valence edge, so with no shallow, hydrogen-like ones. HSE06 has only the charges that r²SCAN makes stable, or nearly so, in or near its gap, at the core or in the crystal. The core's are given only within the window in which the clean core stays neutral, as judged by the clean array's bands and by opening a bond to trap two carriers.", "r²SCAN": {"crystal's_gap": 2.61, "in_the_perfect_crystal": {"+1/0": 1.37, "0/−1": 2.48}, "window": [0.57, 1.74], "at_the_core": {"+1/0": 1.1}, "binding_eV_with_the_Fermi_level_at_the_window's_ends": [2.07, 2.34]}, "HSE06": {"crystal's_gap": 3.14, "in_the_perfect_crystal": {"+1/0": 1.77, "0/−1": 2.84}, "window": [0.59, 2.27], "at_the_core": {"+1/0": 1.51}, "binding_eV_with_the_Fermi_level_at_the_window's_ends": [1.99, 2.26]}}, "by_place": {"about": "r²SCAN's binding at each unlike place that it relaxed, with the charge +1 there and in the perfect crystal. In the crystal the guest has changed places with a neighbour, so a place where it has kept its site is omitted, unless that is the best. Where the guest has left its site, x and y are its own, and the volume is that site's. The crystal has hexagonal and cubic sites, and the reference is the lower, so a place of the other sort includes their difference.", "columns": ["x from the core's middle (Å)", "y", "the clean site's volume (% over the crystal's)", "nearest atoms", "binding (eV)"], "rows": [[0.1, 0.6, 11.2, "3 Si at 1.75–1.78 Å", 2.07], [-2.3, -1.2, 12.9, "3 Si at 1.75–1.77 Å", 1.89], [-4.2, 1.2, 13.7, "3 Si at 1.73–1.74 Å", 1.82], [-1.6, -3.6, 15.4, "3 Si at 1.76–1.78 Å", 1.54], [1.3, -3.1, 15.4, "3 Si at 1.77–1.86 Å", 1.06], [-1.4, -3.6, -3.1, "3 Si at 1.73–1.78 Å", 0.83]]}, "structures_in_r²SCAN": {"about": "Of the main states. Atoms are given in Å from the guest, with z along the line, and at the core y normal to (0001). The crystal's nearest neighbours are 1.89 Å apart. A Löwdin charge depends on its basis, and suits only a comparison of the two places.", "clean_core": {"period_ang": 3.08, "in_6.16_ang_of_line": {"rings_of_3_4_5_or_7_atoms": {"5": 6, "7": 10}, "atoms_without_their_four_usual_neighbours": {"Si bonded to 3 C and 1 Si": 8}}, "shortest_and_longest_bonds_ang": {"Si–C": [1.82, 2.07], "Si–Si": [2.26, 2.51]}, "least_and_greatest_bond_angle_deg": [85, 136]}, "at_the_core": {"ang_from_the_core's_middle": 0.6, "side": "level with its middle", "clean_site's_Voronoi_volume_percent_over_the_crystal's": 11.2, "clean_site's_neighbours": {"C": 3, "Si": 1}, "electron's_potential_energy_at_the_clean_site_over_the_far_atoms'_eV": -0.01, "nearest_atoms": "3 Si at 1.75–1.77 Å", "ang_off_its_site": 2.33, "host_atoms_that_moved_over_0.3_bonds": 1, "Lowdin_charge_e": -0.95, "moment_added_to_the_cell_muB": 1.0, "guest's_Hirshfeld_moment_muB": 0.01, "shape": "The guest has left its site and is bonded to Si, as when it changes places with a neighbour. The clean site is the one that it has left.", "atoms": ["N 0.00 0.00 0.00", "Si -0.88 0.92 1.20", "Si -1.12 -1.37 -0.10", "Si 1.76 0.18 -0.09", "C -0.15 0.15 2.82", "C 1.92 2.16 -0.09", "C -1.26 1.25 -2.45", "C 2.67 -0.59 1.43", "C 2.58 -0.59 -1.65", "C -0.71 2.75 1.40", "C -2.23 -1.72 1.46", "C -0.79 2.56 -1.77", "C -2.23 -1.70 -1.59", "Si 0.09 -3.28 -0.07", "C -0.37 0.32 -3.28"]}, "in_the_perfect_crystal": {"nearest_atoms": "3 Si at 1.78 Å", "ang_off_its_site": 2.16, "host_atoms_that_moved_over_0.3_bonds": 1, "Lowdin_charge_e": -0.95, "moment_added_to_the_cell_muB": 0.0, "charge_correction_eV": 0.08, "shape": "The guest has left its site and is bonded to Si, as when it changes places with a neighbour.", "atoms": ["N 0.00 0.00 0.00", "Si -0.67 0.68 -1.50", "Si 0.20 -1.77 0.00", "Si -0.67 0.68 1.50", "C 2.48 0.89 0.00", "C -2.44 0.09 -1.55", "C -2.44 0.09 1.55", "C -0.65 -2.42 1.54", "C -0.65 -2.42 -1.54", "C -0.62 2.57 1.51", "C -0.62 2.57 -1.51", "C 0.26 0.10 -3.03", "C 0.26 0.10 3.03", "C 1.98 -2.39 0.00", "C 2.87 0.22 1.32", "C 2.87 0.22 -1.32", "C 2.11 2.37 0.00"]}}, "run_times": ["r²SCAN relaxation of the host alone in the dipole's cell, with a search for lower electronic states, in our DFT code (720 atoms): 504 s on 16 vCPUs (AMD EPYC).", "a search of a defect's sites and shapes, with the learned potential PET-MAD, 2 runs (720 to 768 atoms): 345 to 354 s each on 16 vCPUs (AMD EPYC, Intel Xeon).", "r²SCAN relaxation of the defect in the dipole's cell, with a search for lower electronic states, in our DFT code, 45 runs (720 atoms): 25 to 130 s each on one H100.", "relaxations with a learned potential, and not DFT, 9 runs (720 to 768 atoms): 5 to 20 s each on one shared H100.", "r²SCAN relaxation of the host after the guest has left, in the dipole's cell, with a search for lower electronic states, in our DFT code, 6 runs (720 atoms): 26 to 36 s each on one H100.", "HSE06 single point of the defect in the dipole's cell, with a search for lower electronic states, in our DFT code, 4 runs (720 atoms): 42 to 51 s each on one H100.", "HSE06 single point of the host alone in the dipole's cell, with a search for lower electronic states, in our DFT code (720 atoms): 39 s on one H200.", "r²SCAN relaxation of carriers that the clean core traps, in the dipole's cell, with a search for lower electronic states, in our DFT code, 2 runs (720 atoms): 547 to 781 s each on 16 vCPUs (AMD EPYC).", "HSE06 single point of carriers that the clean core traps, in the dipole's cell, with a search for lower electronic states, in our DFT code (720 atoms): 39 s on one H200.", "dielectric-dependent r²SCAN hybrid single point of the defect in the dipole's cell, with a search for lower electronic states, in our DFT code (720 atoms): 57 s on one H100.", "dielectric-dependent r²SCAN hybrid single point of the host alone in the dipole's cell, with a search for lower electronic states, in our DFT code (720 atoms): 57 s on one H200.", "r²SCAN relaxation of the host alone in the perfect supercell, with a search for lower electronic states, in our DFT code (768 atoms): 617 s on 16 vCPUs (AMD EPYC).", "r²SCAN relaxation of the defect in the perfect supercell, with a search for lower electronic states, in our DFT code, 15 runs (768 atoms): 25 to 57 s each on one H100.", "HSE06 single point of the defect in the perfect supercell, with a search for lower electronic states, in our DFT code, 3 runs (768 atoms): 45 to 62 s each on one H100.", "HSE06 single point of the host alone in the perfect supercell, with a search for lower electronic states, in our DFT code (768 atoms): 44 s on one H200.", "dielectric-dependent r²SCAN hybrid single point of the defect in the perfect supercell, with a search for lower electronic states, in our DFT code (768 atoms): 67 s on one H100.", "dielectric-dependent r²SCAN hybrid single point of the host alone in the perfect supercell, with a search for lower electronic states, in our DFT code (768 atoms): 69 s on one H200."]}